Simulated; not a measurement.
{"material": "amorphous In₀.₅Ta₀.₅O₁.₇₁N₀.₁₉ on 4H-SiC", "family": "amorphous insulators on GaN and silicon carbide", "design": {"channel": "4H-SiC", "host": "In", "guest": "Ta", "share": 0.5, "nitrogen": 0.1}, "what": "one cell of amorphous In₀.₅Ta₀.₅O₁.₇₁N₀.₁₉", "formula": "In18Ta18N6O63", "method": "Quenched from the melt with the learned potential PET-MAD, which also gave the vibrations, and relaxed with its cell in r²SCAN (our DFT code). The gap with vibrations is from one snapshot, so its difference from the gap at rest is noisy. A gap is at Γ. It passes over one filled level for every 20 anions, and up to as many empty ones that are spread over fewer than ten atoms. The optical permittivity is from r²SCAN in VASP.", "check_against_measurements": {"summary": "Barriers for holes were compared with 18 photoemission values from three groups, mostly of simple oxides on GaN. A change of insulator within one group's values was 0.63 eV off, against 1.03 eV for predicting no change, but among the metal oxides alone it was hardly better than predicting no change. Barriers for electrons failed the same check (1.6 eV off, no better than no change), and oxynitrides, the interface's own dipole and the other properties are unchecked.", "properties": {"barrier for holes": {"bar": "missed, with an error in a change of 0.63 eV, where 0.5 was allowed and predicting no change gives 1.03", "least_change_taken_as_resolved": "0.65 eV"}}, "failed": {"barrier for electrons": "an error in a change of 1.63 eV, against a bar of 0.50 and 1.60 for predicting no change"}}, "caveats": ["By our own rule, a cell is partly crystallised if its cations' strongest Bragg peak is over half a perfect crystal's. Glassy ones have 0.15 to 0.4 of it, and some lie between.", "The hybrid's gaps of these glasses can miss those of real films by about 2 eV either way. Silica's is 9.9 eV against a measured 8.9 (Afanas'ev and Stesmans, 2000), and MgO's barriers on GaN are 2.3 eV for holes and 0.1 for electrons, against a measured 1.2 and 2.8 (Supardan and colleagues, 2019)."], "caution": "Some of these results are doubtful; see the notes after them.", "quench_ps": 14.4, "partly_crystallised": false, "density_g_cm3": 7.447, "optical_permittivity_zz": 4.393, "gap_ev": {"r2scan": 2.989, "hse06": 3.888, "dielectric_dependent_pbe0": 4.433, "dielectric_dependent_pbe0_with_vibrations": 4.19}, "cations": {"In": {"anions_around": 5.278, "median_bond_angstrom": 2.154}, "Ta": {"anions_around": 5.611, "median_bond_angstrom": 1.964}}, "largest_force_left_ev_angstrom": 0.033, "structure_from_learned_potential": {"lattice_angstrom": [[11.32, 0.0, 0.0], [0.0, 11.32, 0.0], [0.0, 0.0, 11.32]], "sites_fractional": [["O", 0.6806, 0.852, 0.393], ["In", 0.04, 0.517, 0.6338], ["In", 0.0061, 0.2512, 0.7451], ["O", 0.7633, 0.4545, 0.6123], ["In", 0.9971, 0.5498, 0.2944], ["O", 0.5639, 0.3673, 0.5169], ["N", 0.7539, 0.6293, 0.0954], ["In", 0.8921, 0.2344, 0.0267], ["O", 0.8295, 0.1826, 0.722], ["O", 0.6401, 0.3277, 0.7711], ["Ta", 0.8011, 0.9556, 0.0253], ["O", 0.3661, 0.3444, 0.677], ["O", 0.7199, 0.5945, 0.8382], ["In", 0.6011, 0.7035, 0.7391], ["O", 0.3333, 0.9673, 0.9302], ["O", 0.9357, 0.9958, 0.3275], ["O", 0.1821, 0.133, 0.3031], ["O", 0.5058, 0.8491, 0.7968], ["O", 0.3626, 0.9848, 0.6449], ["Ta", 0.394, 0.8197, 0.9395], ["O", 0.246, 0.1598, 0.53], ["O", 0.146, 0.8932, 0.5268], ["In", 0.4169, 0.2555, 0.5172], ["O", 0.7543, 0.2782, 0.4438], ["O", 0.0418, 0.2844, 0.9282], ["O", 0.1737, 0.0733, 0.0754], ["O", 0.0912, 0.3421, 0.5952], ["Ta", 0.1292, 0.721, 0.1029], ["O", 0.4248, 0.0117, 0.173], ["O", 0.0739, 0.6189, 0.4774], ["O", 0.4816, 0.5766, 0.6995], ["Ta", 0.597, 0.6791, 0.1156], ["Ta", 0.0627, 0.0391, 0.2184], ["Ta", 0.0244, 0.7837, 0.5354], ["O", 0.6198, 0.4205, 0.2845], ["O", 0.9493, 0.9523, 0.103], ["O", 0.7528, 0.7113, 0.6347], ["O", 0.555, 0.8143, 0.5757], ["Ta", 0.5076, 0.7275, 0.4358], ["O", 0.4478, 0.2276, 0.3179], ["In", 0.0329, 0.4641, 0.9603], ["O", 0.3191, 0.7025, 0.856], ["O", 0.9649, 0.4488, 0.1333], ["O", 0.2086, 0.5597, 0.0545], ["N", 0.0308, 0.6499, 0.9556], ["O", 0.6992, 0.9702, 0.6497], ["Ta", 0.5924, 0.2622, 0.2376], ["In", 0.8498, 0.6948, 0.9431], ["O", 0.6167, 0.6038, 0.461], ["Ta", 0.7528, 0.8437, 0.5462], ["Ta", 0.2655, 0.53, 0.3663], ["In", 0.8515, 0.8339, 0.2609], ["O", 0.1351, 0.8461, 0.9862], ["O", 0.5358, 0.092, 0.8136], ["Ta", 0.1925, 0.0281, 0.6446], ["Ta", 0.1384, 0.2737, 0.4485], ["O", 0.0159, 0.7064, 0.6811], ["In", 0.7819, 0.4609, 0.1591], ["O", 0.4393, 0.8793, 0.3748], ["O", 0.0421, 0.0974, 0.6438], ["Ta", 0.6953, 0.4507, 0.4552], ["Ta", 0.5203, 0.9923, 0.6896], ["O", 0.1763, 0.6368, 0.2642], ["N", 0.9426, 0.4446, 0.7751], ["O", 0.3612, 0.6462, 0.452], ["Ta", 0.3475, 0.471, 0.0717], ["In", 0.3232, 0.1639, 0.1805], ["O", 0.6666, 0.1144, 0.2896], ["N", 0.7595, 0.1106, 0.9803], ["In", 0.3197, 0.8777, 0.2419], ["O", 0.3205, 0.7647, 0.095], ["O", 0.782, 0.3772, 0.9507], ["Ta", 0.155, 0.0123, 0.9156], ["In", 0.868, 0.0025, 0.7574], ["O", 0.2132, 0.1155, 0.7942], ["In", 0.581, 0.9565, 0.2645], ["In", 0.6237, 0.2174, 0.9188], ["In", 0.8472, 0.1753, 0.3225], ["O", 0.154, 0.9025, 0.7651], ["O", 0.7683, 0.2808, 0.1807], ["O", 0.9767, 0.1759, 0.1774], ["O", 0.5033, 0.5484, 0.0707], ["In", 0.6875, 0.2297, 0.6116], ["O", 0.142, 0.8766, 0.2229], ["O", 0.2014, 0.5512, 0.7231], ["Ta", 0.7706, 0.443, 0.7903], ["O", 0.1191, 0.4197, 0.3487], ["N", 0.7041, 0.8724, 0.1467], ["O", 0.2945, 0.3215, 0.1019], ["O", 0.997, 0.0528, 0.8852], ["In", 0.1399, 0.7222, 0.8179], ["O", 0.3655, 0.4969, 0.2466], ["O", 0.5484, 0.7844, 0.9983], ["O", 0.3728, 0.4427, 0.9061], ["O", 0.9938, 0.2169, 0.4207], ["O", 0.9792, 0.7128, 0.1881], ["O", 0.2954, 0.3854, 0.4527], ["O", 0.8289, 0.5022, 0.3505], ["Ta", 0.3555, 0.4856, 0.7478], ["O", 0.909, 0.9006, 0.6015], ["O", 0.5367, 0.706, 0.2673], ["O", 0.5389, 0.257, 0.0825], ["O", 0.8894, 0.7684, 0.4313], ["O", 0.5409, 0.1237, 0.5715], ["N", 0.8083, 0.8651, 0.8825]]}, "structure_after_r2scan": {"lattice_angstrom": [[11.396, -0.21, 0.399], [-0.21, 11.236, -0.071], [0.399, -0.071, 11.192]], "sites_fractional": [["O", 0.6997, 0.8317, 0.3696], ["In", 0.0493, 0.5157, 0.632], ["In", 0.9947, 0.2523, 0.7373], ["O", 0.7614, 0.4783, 0.6123], ["In", 0.9824, 0.4712, 0.271], ["O", 0.552, 0.3838, 0.5126], ["N", 0.761, 0.6471, 0.1069], ["In", 0.8894, 0.2361, 0.0296], ["O", 0.8245, 0.1688, 0.7426], ["O", 0.6455, 0.326, 0.7637], ["Ta", 0.7924, 0.9461, 0.0368], ["O", 0.3652, 0.3662, 0.6809], ["O", 0.7372, 0.5983, 0.8478], ["In", 0.6205, 0.7193, 0.7746], ["O", 0.3349, 0.9736, 0.9278], ["O", 0.9385, 0.0291, 0.3713], ["O", 0.1589, 0.1446, 0.3102], ["O", 0.5156, 0.8703, 0.7927], ["O", 0.3592, 0.9835, 0.6432], ["Ta", 0.397, 0.8256, 0.9288], ["O", 0.2346, 0.1663, 0.5306], ["O", 0.1513, 0.8984, 0.5248], ["In", 0.4053, 0.2676, 0.52], ["O", 0.7583, 0.286, 0.466], ["O", 0.042, 0.2776, 0.915], ["O", 0.1702, 0.0747, 0.0858], ["O", 0.0674, 0.3338, 0.5757], ["Ta", 0.1429, 0.7159, 0.112], ["O", 0.4096, 0.0073, 0.1891], ["O", 0.1063, 0.6229, 0.4844], ["O", 0.5014, 0.595, 0.7085], ["Ta", 0.5975, 0.694, 0.1076], ["Ta", 0.04, 0.0235, 0.2342], ["Ta", 0.0303, 0.7831, 0.5345], ["O", 0.6161, 0.4142, 0.2854], ["O", 0.9083, 0.9015, 0.1548], ["O", 0.7444, 0.7357, 0.6343], ["O", 0.5633, 0.8364, 0.5639], ["Ta", 0.5178, 0.7274, 0.4381], ["O", 0.4335, 0.2274, 0.3219], ["In", 0.0429, 0.4592, 0.9398], ["O", 0.3193, 0.7151, 0.839], ["O", 0.9416, 0.4185, 0.1008], ["O", 0.2154, 0.5618, 0.0779], ["N", 0.0431, 0.6425, 0.9576], ["O", 0.708, 0.002, 0.5981], ["Ta", 0.5852, 0.2538, 0.2404], ["In", 0.8715, 0.6973, 0.9385], ["O", 0.6283, 0.612, 0.4581], ["Ta", 0.7633, 0.8556, 0.5289], ["Ta", 0.2634, 0.558, 0.3786], ["In", 0.8413, 0.7383, 0.2568], ["O", 0.1404, 0.8418, 0.9949], ["O", 0.5649, 0.0969, 0.7829], ["Ta", 0.1954, 0.0351, 0.6454], ["Ta", 0.1395, 0.2862, 0.4241], ["O", 0.0099, 0.7042, 0.6834], ["In", 0.7527, 0.4588, 0.1356], ["O", 0.4416, 0.8735, 0.3817], ["O", 0.0357, 0.0868, 0.6615], ["Ta", 0.6914, 0.4538, 0.4602], ["Ta", 0.5207, 0.9923, 0.661], ["O", 0.2247, 0.6889, 0.2822], ["N", 0.9393, 0.4389, 0.7714], ["O", 0.3745, 0.6418, 0.479], ["Ta", 0.3603, 0.476, 0.0837], ["In", 0.3155, 0.1573, 0.181], ["O", 0.6568, 0.114, 0.3056], ["N", 0.76, 0.1006, 0.9933], ["In", 0.3112, 0.8625, 0.2618], ["O", 0.3346, 0.7733, 0.0889], ["O", 0.7597, 0.3728, 0.9517], ["Ta", 0.1584, 0.0113, 0.9261], ["In", 0.8877, 0.9949, 0.7689], ["O", 0.2121, 0.1175, 0.7978], ["In", 0.5716, 0.9575, 0.2643], ["In", 0.6398, 0.2061, 0.9139], ["In", 0.8402, 0.1833, 0.33], ["O", 0.1495, 0.9054, 0.7683], ["O", 0.7651, 0.2787, 0.1883], ["O", 0.9536, 0.1387, 0.1648], ["O", 0.5238, 0.533, 0.0773], ["In", 0.6891, 0.2019, 0.6231], ["O", 0.1314, 0.8776, 0.2282], ["O", 0.2001, 0.5537, 0.7267], ["Ta", 0.7687, 0.4472, 0.7834], ["O", 0.1449, 0.4387, 0.3206], ["N", 0.651, 0.8709, 0.1149], ["O", 0.3121, 0.3213, 0.1056], ["O", 0.9939, 0.026, 0.9229], ["In", 0.1412, 0.7267, 0.8122], ["O", 0.3667, 0.512, 0.2549], ["O", 0.5391, 0.7311, 0.9556], ["O", 0.3677, 0.4707, 0.9096], ["O", 0.9869, 0.2978, 0.3627], ["O", 0.0079, 0.6586, 0.2058], ["O", 0.2777, 0.3923, 0.4568], ["O", 0.8169, 0.5201, 0.33], ["Ta", 0.3622, 0.5111, 0.7505], ["O", 0.9147, 0.8964, 0.6036], ["O", 0.5284, 0.698, 0.2639], ["O", 0.545, 0.2399, 0.0842], ["O", 0.905, 0.7691, 0.4274], ["O", 0.5264, 0.134, 0.5576], ["N", 0.8022, 0.8575, 0.8851]]}, "notes_on_the_results": {"known_limit": "Against 12 measured cases on GaN and SiC, ten of this method's conduction edges were within about 0.8 eV, as often high as low. MgO's was about 3 eV too low, and that of an oxide of Al and Ti 1.5 eV too high. So a change in the barrier for electrons between insulators was no better than predicting none. "}, "run_times": ["r²SCAN and HSE06 on the channel's crystal in our DFT code (8 atoms): 8 s on 16 vCPUs (Intel Xeon).", "melt, quench and vibrations of the glass with PET-MAD, 6 runs (105 atoms): 2,092 to 3,277 s each on 4 vCPUs (AMD EPYC).", "r²SCAN relaxation of the glass in our DFT code, 6 runs (105 atoms): 277 to 630 s each on 16 vCPUs (AMD EPYC, Intel Xeon).", "levels of the glass in our DFT code, once with HSE06 and twice with dielectric-dependent PBE0, 6 runs (105 atoms): 252 to 620 s each on 16 vCPUs (AMD EPYC, Intel Xeon).", "melt and quench of the insulator on the channel with PET-MAD, 10 runs (278 atoms): 960 to 1,869 s each on 16 vCPUs (AMD EPYC, Intel Xeon).", "r²SCAN relaxation of the stack in our DFT code, 10 runs (374 atoms): 170 to 599 s each on 16 vCPUs (AMD EPYC, Intel Xeon)."]}